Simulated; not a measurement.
{"formula": "Ti3GeO8", "space_group": "C222", "property": "quasiparticle band gap", "method": {"name": "G₀W₀ from r²SCAN with the DFT code's correction for the incomplete basis, without phonons or spin–orbit coupling, but for the values that name the coupling", "program": "The DFT code, with the basis correction from", "known_error": "In our tests on 28 compounds of Ti, V or Cr, G₀W₀ from r²SCAN with the basis correction and the self-energy's diagonal alone missed 9 measured band gaps by 0.3 eV on average (by 6% in the median) and by 0.9 at worst, and was too wide in 7 and too narrow in 2. It lay from 0.27 eV below to 2.61 eV above the 19 measured optical gaps, which excitons can lower, and differed from them by 32% in the median. Spin–orbit coupling was included in 24 of those tests."}, "notes": ["For the gap with spin–orbit coupling, each band edge is moved as the coupling moves it in r²SCAN.", "Excitons absorb light below this gap: by some tens of meV in a covalent semiconductor, by up to several tenths of an eV in an oxide, and by 1 to 4 eV where molecular ions or separate groups, such as NO₂⁻ or VO₄³⁻, hold them.", "Coordinates of k are in the reciprocal axes of the conventional cell."], "values": {"band_gap_eV": 3.97, "gap_type": "indirect, but nearly direct", "valence_top_at": "near k = (0.13, 1, 0)", "conduction_bottom_at": "Γ", "least_direct_gap_eV": 4.0, "least_direct_gap_at": "Γ", "numerical_error_eV": 0.25, "quasiparticle_weight_at_valence_top": 0.73, "quasiparticle_weight_at_conduction_bottom": 0.74, "gap_between_the_same_states_in_r²SCAN_eV": 2.78, "gap_between_the_same_states_with_bare_exchange_eV": 15.3, "band_gap_with_spin_orbit_eV": 3.97, "least_direct_gap_with_spin_orbit_eV": 4.0}, "structure": {"cell": {"a": 5.296, "b": 9.565, "c": 5.297}, "sites": [["Ti", "2a", 0, 0, 0], ["Ti", "4k", 0.25, 0.25, 0.7498], ["Ge", "2c", 0.5, 0, 0.5], ["O", "4g", 0, 0.2047, 0], ["O", "4h", 0, 0.301, 0.5], ["O", "8l", 0.2472, 0.4593, 0.7456]], "relaxed_in": "r²SCAN", "starting_structure": "a calculated one from the Alexandria database"}, "ground_state": {"method": "r²SCAN", "program": "dft", "energy_above_hull_meV_per_atom": 30, "band_gap_eV": 2.78, "magnetic_order": "none"}, "notes_on_the_results": {"notes": ["Other k-points, in another valley or along a flat band, lie so near an edge in energy that whether the gap is direct is too close to tell. Taken at face value, the valence band is 0.03 eV lower at Γ than at a point near k = (0.13, 1, 0), and the conduction band is 0.04 eV higher at a point near k = (0, 0.5, 0) than at Γ.", "On 48 k-points, with the screening and the empty bands cut off at 100 eV, G₀W₀'s gap is an unconverged 4.08 eV between the final edge states. Extrapolating the mesh, from 32 and 48 points, changes that by 0.00 eV. The DFT code's own correction for the incomplete basis, taken from two further runs on that finer mesh, one without it and one with it and with the program's own choice of bands and screening cutoff, changes it by −0.11 eV. An edge lies between the mesh's points, where the correction is interpolated. The numerical error is about ±0.25 eV, mostly from the basis. The basis's share of that error isn't measured for this crystal, but is taken as 40% of the correction, and at least 0.25 eV.", "The compact d levels of Ti converge very slowly with the basis in GW, so where they form a band edge, the gap rests on the DFT code's correction for that basis, and may be off by a few tenths of an eV. Its accuracy isn't established for Ti, where the error may be larger.", "Spin–orbit coupling changes r²SCAN's gap by under 0.02 eV.", "As is usual, this G₀W₀ takes only the self-energy's diagonal, and linearises the quasiparticle equation. The weights Z are from the runs without the basis correction.", "The DFT code gives the quasiparticle levels and their correction for the basis, and our own scripts extrapolate them in k-points and interpolate them onto a denser mesh of k-points."]}, "run_times": {"this_property": ["G₀W₀@r²SCAN quasiparticle energies with their ground state, 2 runs (12 atoms, 354 bands, 100 eV screening cutoff): 32 s (32 k-points) and 48 s (48 k-points) on 4 vCPUs (AMD EPYC).", "r²SCAN single point with band energies, 2 runs (12 atoms, 72 k-points): 6 s (bands at 2 k-points) and 7 s (bands at 13 k-points) on 4 vCPUs.", "G₀W₀@r²SCAN quasiparticle energies without the basis correction, with their ground state (12 atoms, 48 k-points, 354 bands, 100 eV screening cutoff): 3.2 min on 4 vCPUs (Intel Xeon).", "G₀W₀@r²SCAN quasiparticle energies with the basis correction, with their ground state (12 atoms, 48 k-points, 267 bands, 101 eV screening cutoff): 3.3 min on 4 vCPUs (Intel Xeon).", "r²SCAN+SOC single point with band energies (12 atoms, 72 k-points, with a search for the band edges over many further k-points): 9 s on 16 vCPUs (AMD EPYC).", "Together these used 35 vCPU-minutes."]}}